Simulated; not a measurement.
{"formula": "CuScOS", "space_group": "R-3m", "property": "band gap under pressure", "method": {"name": "r²SCAN, from cells of slightly less and more volume with the shape and atoms relaxed, at 0 K", "program": "dft", "known_error": "In our tests of r²SCAN on nine mostly stiff crystals without moments, the gap's dE/d ln V was on average 1.0 eV from the measured one and its dE/dP 7 meV per GPa, though a soft crystal's error per GPa can be many times that."}, "notes": ["The remaining notes are on the crystal's structure and ground state.", "r²SCAN puts Cu's and Ag's filled d levels too high, so such a compound's gap is typically 0.6 to 1.1 eV too narrow, and can close."], "structure": {"cell": {"a": 3.626, "c": 28.661}, "sites": [["Cu", "6c", 0, 0, 0.1919], ["Sc", "6c", 0, 0, 0.3786], ["O", "6c", 0, 0, 0.3056], ["S", "6c", 0, 0, 0.1074]], "relaxed_in": "r²SCAN", "starting_structure": "a calculated one from the Alexandria database"}, "values": {"gap_slope_with_pressure_meV_per_GPa": 18.0, "gap_slope_with_log_volume_eV": -2.41, "least_direct_gap_slope_with_log_volume_eV": -2.2, "hydrostatic_bulk_modulus_GPa": 133}, "ground_state": {"method": "r²SCAN", "program": "dft", "energy_above_hull_meV_per_atom": 50, "band_gap_eV": 1.38, "magnetic_order": "none"}, "notes_on_the_results": {"notes": ["With 2% less and more volume (steps of 0.02 in ln V), and the shape and atoms relaxed, the pressure changes by +2.79 and −2.55 GPa, which is a bulk modulus of 133 GPa. Each 1% of volume changes a by 0.34% and c by 0.32%.", "The r²SCAN gap changes by +48 meV when squeezed and by −49 meV when stretched, so dE/d ln V is −2.41 eV and dE/dP is 18.0 meV per GPa.", "The least direct gap changes by +41 meV when squeezed and by −48 meV when stretched, so its dE/d ln V is −2.20 eV and its dE/dP is 16.5 meV per GPa."]}, "run_times": {"this_property": ["r²SCAN relaxation in a fixed cell, 5 runs (8 atoms, 432 k-points): from 4 s (3 steps) to 8 s (4 steps) on 16 vCPUs, summing to 29 s.", "r²SCAN single point with band energies, 3 runs (8 atoms, 100 k-points, bands at 42 k-points): 4 to 5 s each on 4 vCPUs (AMD EPYC), summing to 14 s.", "Together these used 8.7 vCPU-minutes."]}}